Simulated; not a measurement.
{"material": "Two layers of MoS₂, parallel, at +1% biaxial strain", "series": ["Two layers of MoS₂, parallel: the biaxial strain changes"], "method": "Plane-wave PAW DFT in VASP, with static nuclei and a dipole correction, for a free-standing stack. It's relaxed in r²SCAN+rVV10 at 380 eV and 12×12 k-points, and again in each of rev-vdW-DF2, optB86b-vdW and LDA, on that method's own lattice. The lattice is the lone layer's, with the stated strain (positive is tensile). HSE06-D3(BJ) gives single points on the r²SCAN+rVV10 structures, at 350 eV and 9×9 k-points. Levels are generalised Kohn–Sham ones, on the mesh and the lines of symmetry, or for HSE06 on its mesh and at the main method's edges and valleys. Spin–orbit coupling is left out unless it's named, and starts with spin were tried in r²SCAN+rVV10. Each layer's type of structure is assumed, and it may never have been made in that form. The whole upper layer is shifted along the cell's long diagonal, and at each shift only its mean place in the plane is held. Each stacking keeps its symmetry, which in the hollows is threefold. Barriers and stresses are read from a Fourier series through those energies and slopes. Real bilayers switch by moving their walls, so the barrier gives no coercive field. The FFT grids are set by hand, so that compared runs share them, and VASP warns wherever one is under its accurate size.", "definitions": "In the eclipsed stacking the facing anions lie over each other, and the hollow ones are a third and two thirds of the cell's long diagonal from it. A stacking's letters are its planes' sites from the bottom, with capitals for the anions and a space between layers. Two layers are parallel if the sites run the same way from the first plane of each to its second. The binding energy is against the layers alone on the same lattice, per area of one interface, and a spacing is between the facing planes of atoms. The potential's step is the electrostatic potential in the vacuum above less that below, and so is positive where the dipole points up. An electron's vacuum level is that much higher below than above. The polarisation is the dipole per area, which is ε₀ times the step. The moved electrons are those that cross the middle of a gap as the layers are put together.", "known_errors": ["Against measurements, r²SCAN+rVV10's mean absolute error, as a share of their mean, is 16% for the steps of BN's and four dichalcogenides' parallel stacks of 2 to 6 layers (chiefly Wang et al., arXiv:2108.07659, and Cao et al., arXiv:2407.20303; 14 values, mostly too low; 18% in changes between like cases, with 13 of 16 the right way; mark met); 2.8% for a BN bilayer's steps up to 1.7 GPa (arXiv:2609.30491; 5 values, mostly too high; 13% in changes between like cases, with 10 of 10 the right way; mark met); 6% for the splittings at K between the layers of WSe₂ (2 values; 36% in changes between like cases, with 1 of 1 the right way; mark met); 7% for bilayers' shear modes (10 values, mostly too low; 29% in changes between like cases, with 4 of 4 the right way; mark met); 6% for their breathing modes (7 values, mostly too low; 48% in changes between like cases, with 5 of 5 the right way; mark met); 51% for a shear wall's width in WS₂ (Weston et al., arXiv:1911.12664, who don't define it; 1 value, too high; mark missed); 0.3% for hexagonal layers' lattice constants, against their bulk crystals' (11 values, mostly too high; 2.2% in changes between like cases, with 53 of 53 the right way; mark met); 1.6% for the distances between layers' middles, against their bulk crystals' (13 values, mostly too high; 3.4% in changes between like cases, with 67 of 67 the right way; mark met). The marks are our own, and were set beforehand.", "Barriers and binding energies weren't checked against measurements. In an early sample of these bilayers, the bridge's energy differs from the RPA's by 6% (40 cases, and 30% at worst) in r²SCAN+rVV10, and by 77% (40 cases, mostly above, and 124% at worst) in HSE06-D3(BJ). Neither the RPA nor HSE06-D3(BJ) has its own spacings, on which that energy depends steeply.", "The LDA has no long-range dispersion. Its binding energies in an early sample of bilayers differ from r²SCAN+rVV10's by 34% (144 cases, mostly below, and 50% at worst).", "In an early sample, Quantum ESPRESSO differs from VASP by 7% (47 cases, mostly below, and at worst −9.9 against +1.9 mV) in the step, and 11% (56 cases, mostly below, and 18% at worst) in the bridge's energy. Each such percentage is the sum of the differences' sizes over the sum of the values'. A later case can differ by more than the sample's worst.", "A Janus layer's own step differs between the codes through Quantum ESPRESSO's potentials, which were made for PBE. In one MoSSe layer its step is 11% under VASP's with PseudoDojo's and 5% over with SG15's, while harder potentials move VASP's by under 2%.", "Band edges and gaps weren't checked against measurements. These methods' gaps, HSE06's included, are usually under a free layer's quasiparticle gap."], "layers_from_the_bottom": [{"layer": "MoS₂", "structure": "trigonal prismatic (H)", "r²SCAN+rVV10": {"own_lattice_constant_A": 3.171, "strain_percent": 1.0, "size_of_its_own_step_V": 0.0}}], "symmetry": "The two hollow stackings are each other's mirror images, with the same energy and opposite dipoles. So only the first is listed, and the bridge and the eclipsed stacking have no vertical dipole.", "lattice_constant_A": {"r²SCAN+rVV10": 3.203, "rev-vdW-DF2": 3.195, "optB86b-vdW": 3.193, "LDA": 3.152}, "binding_energy_in_the_lower_hollow_meV_per_A2": {"r²SCAN+rVV10": 21.24, "LDA": 13.0}, "stackings": {"first hollow": {"sites": "AbA BcB", "spacing_A": {"r²SCAN+rVV10": 3.095, "rev-vdW-DF2": 3.003, "optB86b-vdW": 3.021, "LDA": 2.87}, "potential's_step_mV": {"r²SCAN+rVV10": -57.4, "rev-vdW-DF2": -66.8, "optB86b-vdW": -62.7, "LDA": -89.1, "HSE06-D3(BJ)": -52.6}, "upward_force_left_on_the_upper_layer_eV_per_A_per_cell": {"HSE06-D3(BJ)": -0.119}, "electrons_moved_up_1e12_per_cm2": {"r²SCAN+rVV10": [1.81]}, "rise_of_the_mean_potential_at_the_atoms_between_the_layers_mV": {"r²SCAN+rVV10": -56.2, "rev-vdW-DF2": -64.9, "rev-vdW-DF2 with spin–orbit coupling": -64.8, "optB86b-vdW": -61.2, "LDA": -86.7, "HSE06": -51.6}, "shear_mode_of_rigid_layers_per_cm": {"r²SCAN+rVV10": 21.3, "rev-vdW-DF2": 23.0, "optB86b-vdW": 22.4, "LDA": 26.3}, "breathing_mode_of_rigid_layers_per_cm": {"r²SCAN+rVV10": 36.1, "rev-vdW-DF2": 37.5, "optB86b-vdW": 36.8, "LDA": 38.5}, "gap_eV": {"r²SCAN+rVV10": 1.063, "rev-vdW-DF2": 1.036, "rev-vdW-DF2 with spin–orbit coupling": 1.029, "optB86b-vdW": 1.065, "LDA": 1.018, "HSE06": 1.461}, "valence_and_conduction_edges_against_the_vacuum_above_eV": {"r²SCAN+rVV10": [-5.671, -4.608], "rev-vdW-DF2": [-5.672, -4.635], "rev-vdW-DF2 with spin–orbit coupling": [-5.669, -4.64], "optB86b-vdW": [-5.642, -4.577], "LDA": [-5.574, -4.556], "HSE06": [-5.915, -4.454]}, "their_places": {"r²SCAN+rVV10": ["Γ, with 46% and 54% on the layers from the bottom", "K, with 100% and 0% on the layers from the bottom"], "rev-vdW-DF2 with spin–orbit coupling": ["Γ, with 46% and 54% on the layers from the bottom", "K, with 100% and 0% on the layers from the bottom"], "HSE06": ["Γ, with 47% and 53% on the layers from the bottom", "K, with 100% and 0% on the layers from the bottom"]}, "splitting_of_the_top_two_filled_levels_at_K_meV": {"r²SCAN+rVV10": 61.0, "rev-vdW-DF2": 72.0, "rev-vdW-DF2 with spin–orbit coupling": 72.0, "optB86b-vdW": 68.0, "LDA": 99.0, "HSE06": 57.0}}, "bridge": {"sites": "midway between the hollows", "energy_over_the_first_hollow_meV_per_cell": {"r²SCAN+rVV10": 15.1, "LDA": 20.45, "HSE06-D3(BJ)": 25.06}, "spacing_A": {"r²SCAN+rVV10": 3.202, "LDA": 3.02}, "upward_force_left_on_the_upper_layer_eV_per_A_per_cell": {"HSE06-D3(BJ)": -0.11}}, "eclipsed": {"sites": "AbA AbA", "energy_over_the_first_hollow_meV_per_cell": {"r²SCAN+rVV10": 70.72, "optB86b-vdW": 71.68, "LDA": 73.04, "HSE06-D3(BJ)": 118.71}, "spacing_A": {"r²SCAN+rVV10": 3.714, "rev-vdW-DF2": 3.629, "optB86b-vdW": 3.639, "LDA": 3.653}, "upward_force_left_on_the_upper_layer_eV_per_A_per_cell": {"HSE06-D3(BJ)": -0.089}}}, "sliding_between_the_hollows": {"change_in_the_step_from_the_first_to_the_second_mV": {"r²SCAN+rVV10": 114.7, "rev-vdW-DF2": 133.5, "optB86b-vdW": 125.5, "LDA": 178.3, "HSE06-D3(BJ)": 105.1}, "half_the_change_in_polarisation_pC_per_m": {"r²SCAN+rVV10": 0.508, "rev-vdW-DF2": 0.591, "optB86b-vdW": 0.555, "LDA": 0.789, "HSE06-D3(BJ)": 0.465}, "methods_agree_on_that_change's_sign": "yes", "barrier_from_the_lower_hollow_meV_per_cell": {"r²SCAN+rVV10": 15.1, "LDA": 20.45}, "barrier_from_the_lower_hollow_meV_per_A2": {"r²SCAN+rVV10": 1.699, "LDA": 2.378}, "largest_shear_stress_out_of_the_lower_hollow_MPa": {"r²SCAN+rVV10": 465.0, "optB86b-vdW": 500.0, "LDA": 671.0}}, "lone_wall_between_opposite_domains": {"model": "These are worked out from each method's sliding curve and the layer's stiffness, by the continuum Frenkel–Kontorova model of two flat sheets that share the strain, and not from a cell with a wall in it. A shear wall runs along the slip, and a tensile one across it. The width is the slip over its steepest gradient.", "layer's_C11_and_C12_N_per_m": {"r²SCAN+rVV10": [134.5, 33.9], "rev-vdW-DF2": [128.1, 30.4], "optB86b-vdW": [128.9, 30.7], "LDA": [136.3, 31.8]}, "shear_wall's_energy_eV_per_nm": {"r²SCAN+rVV10": 0.902, "rev-vdW-DF2": 0.944, "optB86b-vdW": 0.923, "LDA": 1.083}, "shear_wall's_width_nm": {"r²SCAN+rVV10": 3.97, "rev-vdW-DF2": 3.69, "optB86b-vdW": 3.78, "LDA": 3.37}, "tensile_wall's_energy_eV_per_nm": {"r²SCAN+rVV10": 1.474, "rev-vdW-DF2": 1.528, "optB86b-vdW": 1.495, "LDA": 1.749}, "tensile_wall's_width_nm": {"r²SCAN+rVV10": 6.5, "rev-vdW-DF2": 5.97, "optB86b-vdW": 6.13, "LDA": 5.44}}, "r²SCAN+rVV10_along_the_long_diagonal": {"shift_from_the_eclipsed_stacking_A": [0.0, 0.925, 1.849, 2.311, 2.774], "energy_meV_per_cell": [70.72, 44.96, 0.0, 8.6, 15.1], "spacing_A": [3.714, 3.454, 3.095, 3.152, 3.202], "potential's_step_mV": [0.0, -9.1, -57.4, -37.0, 0.0]}, "r²SCAN+rVV10_structure_in_the_first_hollow": {"cell_A": [[2.7738, -1.6015, 0.0], [2.7738, 1.6015, 0.0], [0.0, 0.0, 24.0]], "fractional_positions": {"S": "0.0000 0.0000 0.3065; 0.0000 0.0000 0.4355; 0.3333 0.3333 0.5645; 0.3333 0.3333 0.6935", "Mo": "0.3333 0.3333 0.3710; 0.6667 0.6667 0.6290"}}, "run_times": ["r²SCAN+rVV10 relaxation in VASP, 8 runs (3 to 6 atoms): 49 to 282 s each on 8 vCPUs (AMD EPYC).", "r²SCAN+rVV10 relaxation in VASP, 4 runs (6 atoms): 159 to 380 s each on 16 vCPUs (AMD EPYC, Intel Xeon).", "r²SCAN+rVV10 single point and bands in VASP (6 atoms): 151 s on 16 vCPUs (AMD EPYC).", "r²SCAN+rVV10 single points in VASP (6 atoms): 331 s on 8 vCPUs (Intel Xeon).", "rev-vdW-DF2 relaxation in VASP, 10 runs (3 to 6 atoms): 31 to 212 s each on 8 vCPUs (AMD EPYC, Intel Xeon).", "rev-vdW-DF2 single point and bands in VASP (6 atoms): 90 s on 8 vCPUs (AMD EPYC).", "rev-vdW-DF2 single point and bands with spin–orbit coupling in VASP (6 atoms): 194 s on 16 vCPUs (Intel Xeon).", "rev-vdW-DF2 single points in VASP (6 atoms): 151 s on 8 vCPUs (AMD EPYC).", "optB86b-vdW relaxation in VASP, 10 runs (3 to 6 atoms): 23 to 209 s each on 8 vCPUs (AMD EPYC, Intel Xeon).", "optB86b-vdW single point and bands in VASP (6 atoms): 128 s on 8 vCPUs (AMD EPYC).", "optB86b-vdW single points in VASP (6 atoms): 322 s on 8 vCPUs (AMD EPYC).", "LDA relaxation in VASP, 10 runs (3 to 6 atoms): 12 to 256 s each on 8 vCPUs (AMD EPYC, Intel Xeon).", "LDA single point and bands in VASP (6 atoms): 77 s on 8 vCPUs (AMD EPYC).", "LDA single points in VASP (6 atoms): 125 s on 8 vCPUs (AMD EPYC).", "HSE06-D3(BJ) single point in VASP, 3 runs (6 atoms): 579 to 1,238 s each on 32 vCPUs (AMD EPYC).", "r²SCAN+rVV10 single points with spin in VASP (6 atoms): 323 s on 8 vCPUs (AMD EPYC).", "r²SCAN+rVV10 single points of the layers, together and alone, in VASP (6 atoms): 149 s on 8 vCPUs (AMD EPYC)."]}